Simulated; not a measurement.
{"film": "amorphous In–Ga–Zn oxide (In:Ga:Zn = 10:1:1)", "defect": "an oxygen vacancy", "method": "Plane-wave PAW DFT in VASP 6.6.1, with the potentials In_d, Ga_d_GW, Zn, O and H, at 450 eV, in a periodic amorphous cell of about 72 metal atoms, made self-consistent at the one k-point (¼, ¼, ¼). Each run begins with a rough one in PBEsol, which in a charged cell gives a BRMIX warning, as it starts from neutral atoms. Every run is a single point at a structure that r²SCAN relaxed in our DFT code, in a cell that a learned potential had quenched. A defect's structure is a minimum from a search about one site. It needn't be the lowest there, nor its charge the stable one. The cell has one defect for about 100 O, and a uniform background cancels any charge. Its O are matched to the perfect film's by the least movement, which also names any vacant site, and a distance from the defect is from the nearest of that site and its H. r²SCAN and LAK are meta-GGAs, and HSE06 is a screened hybrid. A shift is a core electron's binding energy, as XPS sees it, less its element's mean in the perfect cell. An initial-state shift has no hole, and is that of the depth of r²SCAN's 1s level, for the metals too. A shift with the hole comes from the cost in total energy of taking an electron from one atom's O 1s, In 3d, Ga 2p or Zn 2p shell and out of the cell, while the valence electrons relax, without spin, and the atoms and the other core electrons are held. That cost less the 1s level's depth is set against its mean over eight O, or two atoms of that metal, drawn at random from the perfect cell, and the difference is added to the initial-state shift. A defect's cell is aligned with the perfect one on the levels of the half of the atoms that lie furthest from the defect. The atoms described are any hydroxyl's O, the nearest metal to any H on metal and, where electrons are trapped, the nearby metal or pair of metals whose spheres gain most s electrons in r²SCAN. Beside an H, those must also match the metals that hold the electrons in our DFT code. If that leaves no O or no metal, the most changed one is added, which is that within 4 Å whose 1s level the defect moves most, up or down. In, Ga and Zn count as bonded to O within 2.65, 2.35 and 2.5 Å, and to H within 2.45, 2.2 and 2.25, and H to O within 1.3.", "film's_making": "The film is modelled by 7 cubic, periodic and stoichiometric cells of 177 atoms, with no surface and no hydrogen of their own. A learned potential cooled each from a melt, at 30 K/ps from 1,900 to 700 K, at no pressure. Most compositions were cooled more slowly, but those like this one then tend to crystallise. 1 more of this film's cells was dropped for beginning to crystallise. r²SCAN relaxed the cells to zero pressure, though a cube keeps a shear stress of about 1 GPa, and aged them: it put a vacancy (neutral, and +2) or a proton at each O, or a hydride beside each metal atom, relaxed, undid that and relaxed again, and kept any form that was over 0.04 eV lower with no O–O or metal–metal bond. A wider search can still find lower ones. A sputtered or ALD film isn't made so, and its structure may differ.", "known_errors": "An initial-state shift can have the wrong sign beside a defect: in our first 450 or so defects, r²SCAN's hole added 0.4 to 1.0 eV at a hydroxyl, and took 0.3 to 1.0 eV from a metal with trapped electrons, 0.2 ± 0.1 from a hydride's metal and 0.1 ± 0.2 from an O beside a vacancy. Beside a charged defect that was alone, with no free carriers, the shifts would be roughly 0.2 eV higher for each positive charge and lower for each negative one, which can be 100% of them, and that isn't added. The few drawn atoms leave the zero of the shifts with a hole unsure by about 0.04 eV, or 8% of a shift of 0.5 eV. In five defects' cells, a cutoff of 600 eV or four k-points moved r²SCAN's shifts by at most 0.01 eV, or 2% of their mean size. Between gases, such shifts were within about 5% of those of PySCF with all electrons, though each metal had only two or three gases. No larger cell was tried, and no second code has repeated a film.", "lab_check": "Against hydroxyls' measured O 1s shifts in eight crystalline hydroxides and oxyhydroxides, r²SCAN's were 14% (0.16 eV) off on average, mostly too small, which passes our bar of 25%. LAK's and HSE06's were 12% off. In amorphous InGaZnO₄, ZnGa₂O₄ and ZnAl₂O₄, seven separations of O 1s from a metal's line, less the same in that metal's own oxide, were 92% (0.23 eV) off in r²SCAN, which misses that bar, though the sources themselves scatter by 0.1 to 0.3 eV. The shifts of metal–metal bonds in GaSe and InSe had the right sign and were 33% too small, but are too few for a test. No shift at a vacancy or a hydride was checked.", "series": "XPS shifts: oxygen vacancies in amorphous In–Ga–Zn oxide (In:Ga:Zn = 10:1:1)", "cell": {"name": "cell 1, site 130", "atoms_with_no_defect": "In60 Ga6 Zn6 O105", "side_Å": 13.34, "film's_density_g/cm³": 6.57}, "charge": "+2", "metals_about_the_vacant_site_in_the_perfect_film": "In3", "atoms_within_4_Å_of_the_defect_or_described_below,_by_their_numbers_in_this_cell,_xyz_in_Å": "the vacant site: 0.00 0.00 0.00; In 48: -0.31 2.38 -0.06; In 3: -0.98 -2.21 0.90; O 118: 0.15 -0.76 -2.48; O 153: -2.32 -1.21 -0.37; O 165: 1.54 1.93 -0.97; O 93: -0.61 -1.01 2.45; In 14: -1.89 -0.09 -2.14; In 50: 2.26 0.06 -1.75; O 123: -2.24 2.10 0.55; O 84: -1.31 2.00 -2.04; Zn 69: 0.57 -2.58 -1.77; Zn 67: 1.26 -0.87 3.02; O 107: 0.49 -3.39 -0.06; O 82: 2.49 -2.03 -1.51; O 101: 0.57 2.97 1.88; O 167: 2.53 -1.70 1.85; O 133: 3.12 1.37 1.65", "about_this_form": ["A wider search in r²SCAN has since found a lower form at this site and charge."], "atoms": [{"line": "O 1s of atom 118", "is": "the most changed O within 4 Å", "neighbours_(and_how_many_O_each_metal_has)": "Zn at 1.99 Å (4 O), In at 2.17 Å (5 O), In at 2.28 Å (6 O), In at 2.38 Å (6 O)", "from_the_defect_Å": 2.6, "in_the_perfect_film": "Zn at 1.93 Å (4 O), In at 2.05 Å (5 O), In at 2.08 Å (6 O)", "moved_from_there_Å": 0.46, "initial-state_shift_in_r²SCAN_eV": 0.72, "of_which_the_change_from_the_perfect_film_eV": 1.05, "shift_with_the_hole_eV": {"r²SCAN": 0.45, "LAK": 0.46, "HSE06": 0.44}}, {"line": "In 3d of atom 50", "is": "the most changed metal within 4 Å", "neighbours": "O at 2.12, 2.15, 2.16, 2.22, 2.38 and 2.63 Å; nearest metal Ga at 3.00 Å", "from_the_defect_Å": 2.86, "in_the_perfect_film": "O at 2.09, 2.16, 2.16, 2.21 and 2.22 Å; nearest metal In at 3.07 Å", "moved_from_there_Å": 1.34, "initial-state_shift_in_r²SCAN_eV": 1.04, "of_which_the_change_from_the_perfect_film_eV": 0.66, "shift_with_the_hole_eV": {"r²SCAN": 0.96, "LAK": 1.01, "HSE06": 0.98}}], "other_atoms_within_4_Å": {"columns": "the atom (and its neighbours), its distance from the defect in Å, its initial-state shift in r²SCAN, and the change in that from the perfect film, in eV", "rows": ["In 48 (5 O, was 6 O) 2.40 0.44 0.62", "In 3 (4 O, was 5 O) 2.58 0.37 0.23", "O 153 (In3, was In4) 2.65 0.27 0.09", "O 165 (In3Ga) 2.65 1.18 0.71", "O 93 (In2Zn, was In3Zn) 2.72 0.13 -0.13", "In 14 (5 O) 2.86 0.61 0.44", "O 123 (In2Ga, was In2GaZn) 3.13 -0.07 0.16", "O 84 (In2Ga) 3.14 0.53 0.28", "Zn 69 (4 O) 3.18 0.02 0.19", "Zn 67 (4 O) 3.38 0.08 -0.18", "O 107 (In3Zn) 3.42 0.53 0.21", "O 82 (In3Zn) 3.56 0.45 0.08", "O 101 (In4) 3.56 0.40 0.13", "O 167 (In3Zn) 3.56 -0.41 -0.41", "O 133 (In3) 3.78 -0.30 -0.18"]}, "initial-state_shifts_in_r²SCAN_of_the_cell's_104_O": {"mean_change_from_the_perfect_film_of_the_11_within_4_Å_eV": 0.18, "greatest_eV": {"here": 1.18, "at_the_same_sites_in_the_perfect_film": 0.81}, "number_over_+0.8_eV": {"here": 2, "at_the_same_sites_in_the_perfect_film": 1}}, "rough_addition_to_the_shifts_beside_the_defect_if_it_were_alone,_with_no_background_or_free_carriers,_as_a_point_charge_in_the_film's_calculated_static_permittivity_eV": 0.34, "mean_seconds_for_one_hole_on_16_vCPUs,_with_the_last_two_starting_from_r²SCAN's_orbitals": {"the start in PBEsol": 303, "r²SCAN": 470, "LAK": 514, "HSE06": 2958}, "run_times": ["r²SCAN ground state, with core levels and field gradients, in VASP, 2 runs (176 to 177 atoms): 665 to 693 s each on 16 vCPUs (AMD EPYC).", "single points with a core hole in r²SCAN, then LAK, then HSE06, in VASP, 2 runs (176 atoms): 3,933 to 4,559 s each on 16 vCPUs (AMD EPYC, Intel Xeon).", "LAK ground state, with core levels and field gradients, in VASP (176 atoms): 699 s on 16 vCPUs (Intel Xeon).", "HSE06 ground state, with core levels and field gradients, in VASP (176 atoms): 3,229 s on 16 vCPUs (Intel Xeon)."]}